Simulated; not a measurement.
{"material": "amorphous Hf₀.₉La₀.₁O₁.₉₅ on 4H-SiC", "family": "amorphous insulators on GaN and silicon carbide", "design": {"channel": "4H-SiC", "host": "Hf", "guest": "La", "share": 0.1, "nitrogen": 0}, "what": "one periodic stack of amorphous Hf₀.₉La₀.₁O₁.₉₅ and 4H-SiC(0001), with two interfaces", "formula": "Hf32La4C120H24O82Si120", "method": "Quenched from the melt with the learned potential PET-MAD, and partly relaxed in r²SCAN with the channel's inner planes held. The barriers use this stack's line-up, HSE06 edges for the channel, and dielectric-dependent PBE0 edges for the vibrating glass. The channel is two mirrored halves, whose backs are capped with hydrogen and face each other across a gap.", "check_against_measurements": {"summary": "Barriers for holes were compared with 18 photoemission values from three groups, mostly of simple oxides on GaN. A change of insulator within one group's values was 0.63 eV off, against 1.03 eV for predicting no change, but among the metal oxides alone it was hardly better than predicting no change. Barriers for electrons failed the same check (1.6 eV off, no better than no change), and oxynitrides, the interface's own dipole and the other properties are unchecked.", "properties": {"barrier for holes": {"bar": "missed, with an error in a change of 0.63 eV, where 0.5 was allowed and predicting no change gives 1.03", "least_change_taken_as_resolved": "0.65 eV"}}, "failed": {"barrier for electrons": "an error in a change of 1.63 eV, against a bar of 0.50 and 1.60 for predicting no change"}}, "known_limit": "Against 12 measured cases on GaN and SiC, ten of this method's conduction edges were within about 0.8 eV, as often high as low. MgO's was about 3 eV too low, and that of an oxide of Al and Ti 1.5 eV too high. So a change in the barrier for electrons between insulators was no better than predicting none.", "caveats": ["By our own rule, a cell is partly crystallised if its cations' strongest Bragg peak is over half a perfect crystal's. Glassy ones have 0.15 to 0.4 of it, and some lie between.", "The hybrid's gaps of these glasses can miss those of real films by about 2 eV either way. Silica's is 9.9 eV against a measured 8.9 (Afanas'ev and Stesmans, 2000), and MgO's barriers on GaN are 2.3 eV for holes and 0.1 for electrons, against a measured 1.2 and 2.8 (Supardan and colleagues, 2019)."], "against_photoemission": "This very pair wasn't compared. In the check's HfO₂ on 4H-SiC, the insulator's conduction edge over the channel's valence edge is 0.23 eV above one group's measured value, and the barrier for holes is 0.57 eV above one group's measured value. This design may miss by another amount.", "quench_ps": 13.8, "partly_crystallised": false, "strongest_bragg_peak_of_the_cations": 0.261, "barriers_ev": {"electrons": 1.131, "holes": 1.809}, "r2scan_gap_at_one_k_point_ev": 3.121, "largest_force_left_ev_angstrom": 0.287, "structure_from_learned_potential": {"lattice_angstrom": [[9.228, 5.328, 0.0], [-9.228, 5.328, 0.0], [0.0, 0.0, 44.967]], "sites_fractional": [["Si", 0.0019, 0.503, 0.6092], ["Si", 0.1721, 0.833, 0.6114], ["Si", 0.9992, 0.0048, 0.6107], ["Si", 0.1682, 0.338, 0.6084], ["Si", 0.3353, 0.6678, 0.6091], ["Si", 0.3346, 0.166, 0.6081], ["Si", 0.5005, 0.5009, 0.6095], ["Si", 0.6687, 0.8369, 0.6094], ["Si", 0.5018, 0.0023, 0.6097], ["Si", 0.6682, 0.3355, 0.61], ["Si", 0.8369, 0.6708, 0.6128], ["Si", 0.8336, 0.1686, 0.6087], ["C", 0.1684, 0.6675, 0.5956], ["C", 0.3341, 0.9995, 0.5953], ["C", 0.1671, 0.1682, 0.5956], ["C", 0.3357, 0.5026, 0.5949], ["C", 0.5017, 0.835, 0.5957], ["C", 0.5015, 0.3346, 0.5958], ["C", 0.6695, 0.6693, 0.5967], ["C", 0.8338, 0.0019, 0.5955], ["C", 0.6679, 0.1692, 0.5955], ["C", 0.8347, 0.5037, 0.5965], ["C", 0.0037, 0.8373, 0.5981], ["C", 0.9998, 0.3353, 0.5953], ["Si", 0.1668, 0.667, 0.5536], ["Si", 0.3331, 0.9994, 0.5535], ["Si", 0.1664, 0.1663, 0.5535], ["Si", 0.3337, 0.5006, 0.5532], ["Si", 0.5002, 0.8334, 0.5535], ["Si", 0.5005, 0.3337, 0.5535], ["Si", 0.6675, 0.6673, 0.5541], ["Si", 0.8333, 0.0, 0.5534], ["Si", 0.6667, 0.1672, 0.5535], ["Si", 0.8334, 0.5011, 0.554], ["Si", 0.0008, 0.834, 0.5547], ["Si", 0.9996, 0.3337, 0.5533], ["C", 0.1667, 0.5, 0.5396], ["C", 0.3333, 0.8333, 0.5396], ["C", 0.1667, 1.0, 0.5396], ["C", 0.3333, 0.3333, 0.5396], ["C", 0.5, 0.6667, 0.5396], ["C", 0.5, 0.1667, 0.5396], ["C", 0.6667, 0.5, 0.5396], ["C", 0.8333, 0.8333, 0.5396], ["C", 0.6667, 1.0, 0.5396], ["C", 0.8333, 0.3333, 0.5396], ["C", 0.0, 0.6667, 0.5396], ["C", 0.0, 0.1667, 0.5396], ["Si", 0.1667, 0.5, 0.4974], ["Si", 0.3333, 0.8333, 0.4974], ["Si", 0.1667, 1.0, 0.4974], ["Si", 0.3333, 0.3333, 0.4974], ["Si", 0.5, 0.6667, 0.4974], ["Si", 0.5, 0.1667, 0.4974], ["Si", 0.6667, 0.5, 0.4974], ["Si", 0.8333, 0.8333, 0.4974], ["Si", 0.6667, 1.0, 0.4974], ["Si", 0.8333, 0.3333, 0.4974], ["Si", 0.0, 0.6667, 0.4974], ["Si", 0.0, 0.1667, 0.4974], ["C", 0.1667, 0.6667, 0.4834], ["C", 0.3333, 0.0, 0.4834], ["C", 0.1667, 0.1667, 0.4834], ["C", 0.3333, 0.5, 0.4834], ["C", 0.5, 0.8333, 0.4834], ["C", 0.5, 0.3333, 0.4834], ["C", 0.6667, 0.6667, 0.4834], ["C", 0.8333, 0.0, 0.4834], ["C", 0.6667, 0.1667, 0.4834], ["C", 0.8333, 0.5, 0.4834], ["C", 0.0, 0.8333, 0.4834], ["C", 0.0, 0.3333, 0.4834], ["Si", 0.1667, 0.6667, 0.4414], ["Si", 0.3333, 0.0, 0.4414], ["Si", 0.1667, 0.1667, 0.4414], ["Si", 0.3333, 0.5, 0.4414], ["Si", 0.5, 0.8333, 0.4414], ["Si", 0.5, 0.3333, 0.4414], ["Si", 0.6667, 0.6667, 0.4414], ["Si", 0.8333, 0.0, 0.4414], ["Si", 0.6667, 0.1667, 0.4414], ["Si", 0.8333, 0.5, 0.4414], ["Si", 0.0, 0.8333, 0.4414], ["Si", 0.0, 0.3333, 0.4414], ["C", 1.0, 0.5, 0.4276], ["C", 0.1667, 0.8333, 0.4276], ["C", 0.0, 0.0, 0.4276], ["C", 0.1667, 0.3333, 0.4276], ["C", 0.3333, 0.6667, 0.4276], ["C", 0.3333, 0.1667, 0.4276], ["C", 0.5, 0.5, 0.4276], ["C", 0.6667, 0.8333, 0.4276], ["C", 0.5, 1.0, 0.4276], ["C", 0.6667, 0.3333, 0.4276], ["C", 0.8333, 0.6667, 0.4276], ["C", 0.8333, 0.1667, 0.4276], ["Si", 1.0, 0.5, 0.3855], ["Si", 0.1667, 0.8333, 0.3855], ["Si", 0.0, 0.0, 0.3855], ["Si", 0.1667, 0.3333, 0.3855], ["Si", 0.3333, 0.6667, 0.3855], ["Si", 0.3333, 0.1667, 0.3855], ["Si", 0.5, 0.5, 0.3855], ["Si", 0.6667, 0.8333, 0.3855], ["Si", 0.5, 1.0, 0.3855], ["Si", 0.6667, 0.3333, 0.3855], ["Si", 0.8333, 0.6667, 0.3855], ["Si", 0.8333, 0.1667, 0.3855], ["C", 0.1667, 0.6667, 0.3714], ["C", 0.3333, 0.0, 0.3714], ["C", 0.1667, 0.1667, 0.3714], ["C", 0.3333, 0.5, 0.3714], ["C", 0.5, 0.8333, 0.3714], ["C", 0.5, 0.3333, 0.3714], ["C", 0.6667, 0.6667, 0.3714], ["C", 0.8333, 0.0, 0.3714], ["C", 0.6667, 0.1667, 0.3714], ["C", 0.8333, 0.5, 0.3714], ["C", 0.0, 0.8333, 0.3714], ["C", 0.0, 0.3333, 0.3714], ["H", 0.1667, 0.6667, 0.3476], ["H", 0.3333, 0.0, 0.3476], ["H", 0.1667, 0.1667, 0.3476], ["H", 0.3333, 0.5, 0.3476], ["H", 0.5, 0.8333, 0.3476], ["H", 0.5, 0.3333, 0.3476], ["H", 0.6667, 0.6667, 0.3476], ["H", 0.8333, 0.0, 0.3476], ["H", 0.6667, 0.1667, 0.3476], ["H", 0.8333, 0.5, 0.3476], ["H", 0.0, 0.8333, 0.3476], ["H", 0.0, 0.3333, 0.3476], ["Si", 0.0002, 0.5017, 0.9995], ["Si", 0.1595, 0.8324, 0.9989], ["Si", 0.9971, 0.9997, 0.0001], ["Si", 0.1646, 0.3366, 0.0007], ["Si", 0.3303, 0.6696, 0.0016], ["Si", 0.3281, 0.1662, 0.9998], ["Si", 0.4956, 0.4995, 0.0002], ["Si", 0.6621, 0.8329, 0.0007], ["Si", 0.4959, 0.0043, 0.9985], ["Si", 0.6623, 0.333, 0.0001], ["Si", 0.826, 0.6657, 0.0001], ["Si", 0.8308, 0.1696, 0.0008], ["C", 0.1623, 0.6685, 0.0141], ["C", 0.3276, 0.9992, 0.0131], ["C", 0.163, 0.1674, 0.0135], ["C", 0.331, 0.5012, 0.0144], ["C", 0.4983, 0.8379, 0.0135], ["C", 0.4955, 0.3323, 0.0137], ["C", 0.6618, 0.6662, 0.0143], ["C", 0.831, 0.0007, 0.0136], ["C", 0.6633, 0.1676, 0.014], ["C", 0.8312, 0.5005, 0.013], ["C", 0.9942, 0.8325, 0.0137], ["C", 0.9983, 0.3355, 0.0141], ["Si", 0.1654, 0.6671, 0.056], ["Si", 0.3323, 0.9996, 0.0555], ["Si", 0.166, 0.1666, 0.0559], ["Si", 0.333, 0.5, 0.0563], ["Si", 0.5, 0.8348, 0.0559], ["Si", 0.4991, 0.3329, 0.0559], ["Si", 0.6659, 0.6666, 0.0562], ["Si", 0.8331, 1.0, 0.056], ["Si", 0.6658, 0.1666, 0.0559], ["Si", 0.8332, 0.5001, 0.0557], ["Si", 0.999, 0.8331, 0.0559], ["Si", 0.9998, 0.334, 0.0561], ["C", 0.1667, 0.5, 0.0699], ["C", 0.3333, 0.8333, 0.0699], ["C", 0.1667, 1.0, 0.0699], ["C", 0.3333, 0.3333, 0.0699], ["C", 0.5, 0.6667, 0.0699], ["C", 0.5, 0.1667, 0.0699], ["C", 0.6667, 0.5, 0.0699], ["C", 0.8333, 0.8333, 0.0699], ["C", 0.6667, 1.0, 0.0699], ["C", 0.8333, 0.3333, 0.0699], ["C", 0.0, 0.6667, 0.0699], ["C", 0.0, 0.1667, 0.0699], ["Si", 0.1667, 0.5, 0.112], ["Si", 0.3333, 0.8333, 0.112], ["Si", 0.1667, 1.0, 0.112], ["Si", 0.3333, 0.3333, 0.112], ["Si", 0.5, 0.6667, 0.112], ["Si", 0.5, 0.1667, 0.112], ["Si", 0.6667, 0.5, 0.112], ["Si", 0.8333, 0.8333, 0.112], ["Si", 0.6667, 1.0, 0.112], ["Si", 0.8333, 0.3333, 0.112], ["Si", 0.0, 0.6667, 0.112], ["Si", 0.0, 0.1667, 0.112], ["C", 0.1667, 0.6667, 0.126], ["C", 0.3333, 0.0, 0.126], ["C", 0.1667, 0.1667, 0.126], ["C", 0.3333, 0.5, 0.126], ["C", 0.5, 0.8333, 0.126], ["C", 0.5, 0.3333, 0.126], ["C", 0.6667, 0.6667, 0.126], ["C", 0.8333, 0.0, 0.126], ["C", 0.6667, 0.1667, 0.126], ["C", 0.8333, 0.5, 0.126], ["C", 0.0, 0.8333, 0.126], ["C", 0.0, 0.3333, 0.126], ["Si", 0.1667, 0.6667, 0.168], ["Si", 0.3333, 0.0, 0.168], ["Si", 0.1667, 0.1667, 0.168], ["Si", 0.3333, 0.5, 0.168], ["Si", 0.5, 0.8333, 0.168], ["Si", 0.5, 0.3333, 0.168], ["Si", 0.6667, 0.6667, 0.168], ["Si", 0.8333, 0.0, 0.168], ["Si", 0.6667, 0.1667, 0.168], ["Si", 0.8333, 0.5, 0.168], ["Si", 0.0, 0.8333, 0.168], ["Si", 0.0, 0.3333, 0.168], ["C", 1.0, 0.5, 0.1819], ["C", 0.1667, 0.8333, 0.1819], ["C", 0.0, 0.0, 0.1819], ["C", 0.1667, 0.3333, 0.1819], ["C", 0.3333, 0.6667, 0.1819], ["C", 0.3333, 0.1667, 0.1819], ["C", 0.5, 0.5, 0.1819], ["C", 0.6667, 0.8333, 0.1819], ["C", 0.5, 1.0, 0.1819], ["C", 0.6667, 0.3333, 0.1819], ["C", 0.8333, 0.6667, 0.1819], ["C", 0.8333, 0.1667, 0.1819], ["Si", 1.0, 0.5, 0.224], ["Si", 0.1667, 0.8333, 0.224], ["Si", 0.0, 0.0, 0.224], ["Si", 0.1667, 0.3333, 0.224], ["Si", 0.3333, 0.6667, 0.224], ["Si", 0.3333, 0.1667, 0.224], ["Si", 0.5, 0.5, 0.224], ["Si", 0.6667, 0.8333, 0.224], ["Si", 0.5, 1.0, 0.224], ["Si", 0.6667, 0.3333, 0.224], ["Si", 0.8333, 0.6667, 0.224], ["Si", 0.8333, 0.1667, 0.224], ["C", 0.1667, 0.6667, 0.238], ["C", 0.3333, 0.0, 0.238], ["C", 0.1667, 0.1667, 0.238], ["C", 0.3333, 0.5, 0.238], ["C", 0.5, 0.8333, 0.238], ["C", 0.5, 0.3333, 0.238], ["C", 0.6667, 0.6667, 0.238], ["C", 0.8333, 0.0, 0.238], ["C", 0.6667, 0.1667, 0.238], ["C", 0.8333, 0.5, 0.238], ["C", 0.0, 0.8333, 0.238], ["C", 0.0, 0.3333, 0.238], ["H", 0.1667, 0.6667, 0.2618], ["H", 0.3333, 0.0, 0.2618], ["H", 0.1667, 0.1667, 0.2618], ["H", 0.3333, 0.5, 0.2618], ["H", 0.5, 0.8333, 0.2618], ["H", 0.5, 0.3333, 0.2618], ["H", 0.6667, 0.6667, 0.2618], ["H", 0.8333, 0.0, 0.2618], ["H", 0.6667, 0.1667, 0.2618], ["H", 0.8333, 0.5, 0.2618], ["H", 0.0, 0.8333, 0.2618], ["H", 0.0, 0.3333, 0.2618], ["O", 0.8306, 0.1682, 0.6458], ["Hf", 0.9404, 0.829, 0.8049], ["O", 0.2492, 0.1884, 0.7468], ["O", 0.8803, 0.8829, 0.703], ["O", 0.2329, 0.3814, 0.9092], ["O", 0.0747, 0.9203, 0.8967], ["O", 0.7973, 0.6799, 0.7412], ["Hf", 0.8335, 0.4352, 0.9334], ["O", 0.1886, 0.0254, 0.6939], ["Hf", 0.8571, 0.6761, 0.6945], ["O", 0.7768, 0.4555, 0.6965], ["O", 0.8141, 0.6634, 0.963], ["Hf", 0.2317, 0.5477, 0.9317], ["O", 0.8059, 0.1733, 0.7022], ["O", 0.3217, 0.6701, 0.9662], ["O", 0.434, 0.5438, 0.8495], ["O", 0.8797, 0.6231, 0.7939], ["Hf", 0.47, 0.1514, 0.9318], ["O", 0.9322, 0.4168, 0.7542], ["Hf", 0.9085, 0.446, 0.7955], ["O", 0.3309, 0.1588, 0.645], ["O", 0.9041, 0.033, 0.7509], ["O", 0.1859, 0.4047, 0.7529], ["Hf", 0.9055, 0.9529, 0.8727], ["O", 0.9105, 0.6222, 0.9125], ["Hf", 0.583, 0.2723, 0.8258], ["O", 0.3972, 0.2338, 0.8487], ["O", 0.6651, 0.8316, 0.9637], ["O", 0.6711, 0.8464, 0.6469], ["O", 0.2493, 0.84, 0.8551], ["O", 0.0405, 0.1636, 0.7018], ["Hf", 0.1687, 0.1963, 0.9337], ["O", 0.6512, 0.2839, 0.9087], ["O", 0.0061, 0.5034, 0.6462], ["O", 0.2966, 0.7583, 0.7691], ["O", 0.4365, 0.4024, 0.7822], ["O", 0.6321, 0.4885, 0.8246], ["O", 0.5622, 0.4117, 0.7339], ["O", 0.8833, 0.7585, 0.8505], ["O", 0.9759, 0.1041, 0.913], ["La", 0.4494, 0.8336, 0.8796], ["Hf", 0.8171, 0.0125, 0.6788], ["Hf", 0.3738, 0.4178, 0.7373], ["O", 0.6587, 0.3318, 0.9635], ["O", 0.8911, 0.2449, 0.8035], ["O", 0.8631, 0.1229, 0.8627], ["La", 0.0299, 0.6012, 0.8665], ["O", 0.1911, 0.2568, 0.8064], ["Hf", 0.5103, 0.6707, 0.6733], ["O", 0.9148, 0.9916, 0.8235], ["O", 0.4989, 0.5031, 0.964], ["O", 0.0491, 0.6996, 0.7002], ["O", 0.6744, 0.3382, 0.6467], ["O", 0.3374, 0.843, 0.7015], ["Hf", 0.071, 0.0145, 0.7301], ["Hf", 0.5615, 0.3791, 0.6863], ["O", 0.8022, 0.379, 0.8451], ["O", 0.681, 0.8299, 0.8603], ["Hf", 0.7549, 0.2167, 0.8781], ["Hf", 0.1756, 0.643, 0.6796], ["O", 0.6047, 0.9176, 0.7598], ["Hf", 0.2669, 0.139, 0.7894], ["O", 0.095, 0.9373, 0.7704], ["O", 0.6705, 0.0312, 0.9071], ["O", 0.1938, 0.8239, 0.6475], ["O", 0.3425, 0.6105, 0.7028], ["O", 0.9912, 0.0277, 0.6474], ["O", 0.625, 0.8553, 0.7032], ["Hf", 0.2537, 0.0294, 0.869], ["O", 0.4925, 0.0246, 0.9625], ["La", 0.6821, 0.9713, 0.8089], ["O", 0.1682, 0.3418, 0.9637], ["La", 0.3141, 0.5383, 0.8023], ["O", 0.4988, 0.5015, 0.6459], ["O", 0.1116, 0.6092, 0.8142], ["O", 0.9281, 0.3792, 0.9027], ["O", 0.4993, 0.0052, 0.6455], ["O", 0.1363, 0.8284, 0.9626], ["O", 0.4199, 0.0814, 0.7997], ["Hf", 0.9927, 0.2986, 0.7327], ["O", 0.3879, 0.006, 0.8999], ["O", 0.6304, 0.605, 0.6932], ["O", 0.4473, 0.6641, 0.9166], ["O", 0.8301, 0.1695, 0.9645], ["O", 0.5062, 0.1785, 0.6954], ["Hf", 0.6632, 0.5219, 0.7735], ["O", 0.5935, 0.1069, 0.8478], ["Hf", 0.6078, 0.6449, 0.932], ["Hf", 0.0205, 0.2165, 0.8304], ["O", 0.3524, 0.3465, 0.6943], ["O", 0.2047, 0.6593, 0.9017], ["O", 0.1609, 0.962, 0.8226], ["O", 0.8441, 0.6773, 0.649], ["O", 0.0045, 0.4964, 0.9624], ["Hf", 0.4256, 0.7835, 0.7358], ["O", 0.3233, 0.2034, 0.906], ["O", 0.3389, 0.6637, 0.646], ["O", 0.6068, 0.5356, 0.8961], ["O", 0.0404, 0.4325, 0.6973], ["O", 0.6864, 0.3465, 0.7863], ["Hf", 0.3585, 0.0051, 0.6757], ["O", 0.3205, 0.1679, 0.9625], ["O", 0.802, 0.8287, 0.9153], ["O", 0.1241, 0.1372, 0.8631], ["O", 0.1689, 0.339, 0.6444], ["O", 0.156, 0.405, 0.8503], ["O", 0.4959, 0.6389, 0.7508], ["Hf", 0.6511, 0.6248, 0.8562], ["Hf", 0.1862, 0.1966, 0.6698], ["Hf", 0.3016, 0.3511, 0.8693], ["O", 0.001, 0.0008, 0.9625], ["Hf", 0.9831, 0.8086, 0.9344], ["O", 0.7323, 0.7684, 0.7893], ["Hf", 0.73, 0.83, 0.7425], ["Hf", 0.2813, 0.8448, 0.8085], ["O", 0.4352, 0.8049, 0.8225], ["Hf", 0.8445, 0.3389, 0.6739], ["Hf", 0.792, 0.0108, 0.9364]]}, "structure_after_r2scan": {"lattice_angstrom": [[9.228, 5.328, 0.0], [-9.228, 5.328, 0.0], [0.0, 0.0, 44.967]], "sites_fractional": [["Si", 0.0025, 0.5008, 0.6088], ["Si", 0.173, 0.831, 0.611], ["Si", 0.9997, 0.0024, 0.611], ["Si", 0.1687, 0.3342, 0.6091], ["Si", 0.3364, 0.6661, 0.6086], ["Si", 0.3343, 0.1644, 0.6085], ["Si", 0.5018, 0.4985, 0.6096], ["Si", 0.6692, 0.8345, 0.6091], ["Si", 0.5026, 0.0004, 0.6092], ["Si", 0.6692, 0.3331, 0.6095], ["Si", 0.8371, 0.6677, 0.6121], ["Si", 0.8337, 0.1653, 0.6086], ["C", 0.169, 0.6656, 0.5953], ["C", 0.3348, 0.9987, 0.5953], ["C", 0.1672, 0.1658, 0.5957], ["C", 0.3358, 0.4996, 0.5952], ["C", 0.5026, 0.8335, 0.5954], ["C", 0.5018, 0.3323, 0.5959], ["C", 0.6698, 0.667, 0.5965], ["C", 0.8347, 0.9997, 0.5955], ["C", 0.6689, 0.1671, 0.5952], ["C", 0.8353, 0.5015, 0.5961], ["C", 0.0043, 0.8354, 0.5981], ["C", 0.0009, 0.3329, 0.5955], ["Si", 0.1669, 0.6665, 0.5534], ["Si", 0.333, 0.9993, 0.5535], ["Si", 0.1663, 0.1659, 0.5536], ["Si", 0.3338, 0.4998, 0.5534], ["Si", 0.5004, 0.8333, 0.5534], ["Si", 0.5004, 0.3331, 0.5536], ["Si", 0.6674, 0.6667, 0.554], ["Si", 0.8335, 0.9997, 0.5534], ["Si", 0.667, 0.1668, 0.5534], ["Si", 0.8335, 0.5005, 0.5539], ["Si", 0.0009, 0.8339, 0.5546], ["Si", 1.0, 0.3332, 0.5535], ["C", 0.1667, 0.5, 0.5396], ["C", 0.3333, 0.8333, 0.5396], ["C", 0.1667, 1.0, 0.5396], ["C", 0.3333, 0.3333, 0.5396], ["C", 0.5, 0.6667, 0.5396], ["C", 0.5, 0.1667, 0.5396], ["C", 0.6667, 0.5, 0.5396], ["C", 0.8333, 0.8333, 0.5396], ["C", 0.6667, 1.0, 0.5396], ["C", 0.8333, 0.3333, 0.5396], ["C", 0.0, 0.6667, 0.5396], ["C", 0.0, 0.1667, 0.5396], ["Si", 0.1667, 0.5, 0.4974], ["Si", 0.3333, 0.8333, 0.4974], ["Si", 0.1667, 1.0, 0.4974], ["Si", 0.3333, 0.3333, 0.4974], ["Si", 0.5, 0.6667, 0.4974], ["Si", 0.5, 0.1667, 0.4974], ["Si", 0.6667, 0.5, 0.4974], ["Si", 0.8333, 0.8333, 0.4974], ["Si", 0.6667, 1.0, 0.4974], ["Si", 0.8333, 0.3333, 0.4974], ["Si", 0.0, 0.6667, 0.4974], ["Si", 0.0, 0.1667, 0.4974], ["C", 0.1667, 0.6667, 0.4834], ["C", 0.3333, 0.0, 0.4834], ["C", 0.1667, 0.1667, 0.4834], ["C", 0.3333, 0.5, 0.4834], ["C", 0.5, 0.8333, 0.4834], ["C", 0.5, 0.3333, 0.4834], ["C", 0.6667, 0.6667, 0.4834], ["C", 0.8333, 0.0, 0.4834], ["C", 0.6667, 0.1667, 0.4834], ["C", 0.8333, 0.5, 0.4834], ["C", 0.0, 0.8333, 0.4834], ["C", 0.0, 0.3333, 0.4834], ["Si", 0.1667, 0.6667, 0.4414], ["Si", 0.3333, 0.0, 0.4414], ["Si", 0.1667, 0.1667, 0.4414], ["Si", 0.3333, 0.5, 0.4414], ["Si", 0.5, 0.8333, 0.4414], ["Si", 0.5, 0.3333, 0.4414], ["Si", 0.6667, 0.6667, 0.4414], ["Si", 0.8333, 0.0, 0.4414], ["Si", 0.6667, 0.1667, 0.4414], ["Si", 0.8333, 0.5, 0.4414], ["Si", 0.0, 0.8333, 0.4414], ["Si", 0.0, 0.3333, 0.4414], ["C", 1.0, 0.5, 0.4276], ["C", 0.1667, 0.8333, 0.4276], ["C", 0.0, 0.0, 0.4276], ["C", 0.1667, 0.3333, 0.4276], ["C", 0.3333, 0.6667, 0.4276], ["C", 0.3333, 0.1667, 0.4276], ["C", 0.5, 0.5, 0.4276], ["C", 0.6667, 0.8333, 0.4276], ["C", 0.5, 1.0, 0.4276], ["C", 0.6667, 0.3333, 0.4276], ["C", 0.8333, 0.6667, 0.4276], ["C", 0.8333, 0.1667, 0.4276], ["Si", 1.0, 0.5, 0.3855], ["Si", 0.1667, 0.8333, 0.3855], ["Si", 0.0, 0.0, 0.3855], ["Si", 0.1667, 0.3333, 0.3855], ["Si", 0.3333, 0.6667, 0.3855], ["Si", 0.3333, 0.1667, 0.3855], ["Si", 0.5, 0.5, 0.3855], ["Si", 0.6667, 0.8333, 0.3855], ["Si", 0.5, 1.0, 0.3855], ["Si", 0.6667, 0.3333, 0.3855], ["Si", 0.8333, 0.6667, 0.3855], ["Si", 0.8333, 0.1667, 0.3855], ["C", 0.1667, 0.6667, 0.3714], ["C", 0.3333, 0.0, 0.3714], ["C", 0.1667, 0.1667, 0.3714], ["C", 0.3333, 0.5, 0.3714], ["C", 0.5, 0.8333, 0.3714], ["C", 0.5, 0.3333, 0.3714], ["C", 0.6667, 0.6667, 0.3714], ["C", 0.8333, 0.0, 0.3714], ["C", 0.6667, 0.1667, 0.3714], ["C", 0.8333, 0.5, 0.3714], ["C", 0.0, 0.8333, 0.3714], ["C", 0.0, 0.3333, 0.3714], ["H", 0.1667, 0.6667, 0.3476], ["H", 0.3333, 0.0, 0.3476], ["H", 0.1667, 0.1667, 0.3476], ["H", 0.3333, 0.5, 0.3476], ["H", 0.5, 0.8333, 0.3476], ["H", 0.5, 0.3333, 0.3476], ["H", 0.6667, 0.6667, 0.3476], ["H", 0.8333, 0.0, 0.3476], ["H", 0.6667, 0.1667, 0.3476], ["H", 0.8333, 0.5, 0.3476], ["H", 0.0, 0.8333, 0.3476], ["H", 0.0, 0.3333, 0.3476], ["Si", 0.9997, 0.4992, 0.0002], ["Si", 0.162, 0.831, 0.9992], ["Si", 0.9994, 0.9987, 0.9999], ["Si", 0.1663, 0.3358, 0.9999], ["Si", 0.3306, 0.6679, 0.001], ["Si", 0.3312, 0.1651, 0.9996], ["Si", 0.4962, 0.4987, 0.0001], ["Si", 0.6638, 0.831, 0.0001], ["Si", 0.4975, 0.0017, 0.9986], ["Si", 0.6635, 0.332, 0.9995], ["Si", 0.8274, 0.6649, 0.0004], ["Si", 0.832, 0.1682, 0.9998], ["C", 0.1637, 0.6669, 0.0142], ["C", 0.3298, 0.9982, 0.0132], ["C", 0.1654, 0.1671, 0.0132], ["C", 0.3316, 0.5003, 0.0142], ["C", 0.4994, 0.8356, 0.0132], ["C", 0.4973, 0.3319, 0.0134], ["C", 0.6627, 0.6651, 0.0143], ["C", 0.8322, 0.9998, 0.0131], ["C", 0.6651, 0.1667, 0.0135], ["C", 0.8311, 0.4994, 0.0133], ["C", 0.9962, 0.8317, 0.0138], ["C", 0.9993, 0.3328, 0.0139], ["Si", 0.1659, 0.6668, 0.056], ["Si", 0.3327, 0.9994, 0.0555], ["Si", 0.1665, 0.1667, 0.0557], ["Si", 0.333, 0.4998, 0.056], ["Si", 0.5001, 0.8342, 0.0556], ["Si", 0.4995, 0.3328, 0.0557], ["Si", 0.6658, 0.6663, 0.0561], ["Si", 0.8331, 0.9999, 0.0557], ["Si", 0.6663, 0.1666, 0.0556], ["Si", 0.8329, 0.4997, 0.0557], ["Si", 0.9993, 0.8329, 0.0558], ["Si", 1.0, 0.3331, 0.0559], ["C", 0.1667, 0.5, 0.0699], ["C", 0.3333, 0.8333, 0.0699], ["C", 0.1667, 1.0, 0.0699], ["C", 0.3333, 0.3333, 0.0699], ["C", 0.5, 0.6667, 0.0699], ["C", 0.5, 0.1667, 0.0699], ["C", 0.6667, 0.5, 0.0699], ["C", 0.8333, 0.8333, 0.0699], ["C", 0.6667, 1.0, 0.0699], ["C", 0.8333, 0.3333, 0.0699], ["C", 0.0, 0.6667, 0.0699], ["C", 0.0, 0.1667, 0.0699], ["Si", 0.1667, 0.5, 0.112], ["Si", 0.3333, 0.8333, 0.112], ["Si", 0.1667, 1.0, 0.112], ["Si", 0.3333, 0.3333, 0.112], ["Si", 0.5, 0.6667, 0.112], ["Si", 0.5, 0.1667, 0.112], ["Si", 0.6667, 0.5, 0.112], ["Si", 0.8333, 0.8333, 0.112], ["Si", 0.6667, 1.0, 0.112], ["Si", 0.8333, 0.3333, 0.112], ["Si", 0.0, 0.6667, 0.112], ["Si", 0.0, 0.1667, 0.112], ["C", 0.1667, 0.6667, 0.126], ["C", 0.3333, 0.0, 0.126], ["C", 0.1667, 0.1667, 0.126], ["C", 0.3333, 0.5, 0.126], ["C", 0.5, 0.8333, 0.126], ["C", 0.5, 0.3333, 0.126], ["C", 0.6667, 0.6667, 0.126], ["C", 0.8333, 0.0, 0.126], ["C", 0.6667, 0.1667, 0.126], ["C", 0.8333, 0.5, 0.126], ["C", 0.0, 0.8333, 0.126], ["C", 0.0, 0.3333, 0.126], ["Si", 0.1667, 0.6667, 0.168], ["Si", 0.3333, 0.0, 0.168], ["Si", 0.1667, 0.1667, 0.168], ["Si", 0.3333, 0.5, 0.168], ["Si", 0.5, 0.8333, 0.168], ["Si", 0.5, 0.3333, 0.168], ["Si", 0.6667, 0.6667, 0.168], ["Si", 0.8333, 0.0, 0.168], ["Si", 0.6667, 0.1667, 0.168], ["Si", 0.8333, 0.5, 0.168], ["Si", 0.0, 0.8333, 0.168], ["Si", 0.0, 0.3333, 0.168], ["C", 1.0, 0.5, 0.1819], ["C", 0.1667, 0.8333, 0.1819], ["C", 0.0, 0.0, 0.1819], ["C", 0.1667, 0.3333, 0.1819], ["C", 0.3333, 0.6667, 0.1819], ["C", 0.3333, 0.1667, 0.1819], ["C", 0.5, 0.5, 0.1819], ["C", 0.6667, 0.8333, 0.1819], ["C", 0.5, 1.0, 0.1819], ["C", 0.6667, 0.3333, 0.1819], ["C", 0.8333, 0.6667, 0.1819], ["C", 0.8333, 0.1667, 0.1819], ["Si", 1.0, 0.5, 0.224], ["Si", 0.1667, 0.8333, 0.224], ["Si", 0.0, 0.0, 0.224], ["Si", 0.1667, 0.3333, 0.224], ["Si", 0.3333, 0.6667, 0.224], ["Si", 0.3333, 0.1667, 0.224], ["Si", 0.5, 0.5, 0.224], ["Si", 0.6667, 0.8333, 0.224], ["Si", 0.5, 1.0, 0.224], ["Si", 0.6667, 0.3333, 0.224], ["Si", 0.8333, 0.6667, 0.224], ["Si", 0.8333, 0.1667, 0.224], ["C", 0.1667, 0.6667, 0.238], ["C", 0.3333, 0.0, 0.238], ["C", 0.1667, 0.1667, 0.238], ["C", 0.3333, 0.5, 0.238], ["C", 0.5, 0.8333, 0.238], ["C", 0.5, 0.3333, 0.238], ["C", 0.6667, 0.6667, 0.238], ["C", 0.8333, 0.0, 0.238], ["C", 0.6667, 0.1667, 0.238], ["C", 0.8333, 0.5, 0.238], ["C", 0.0, 0.8333, 0.238], ["C", 0.0, 0.3333, 0.238], ["H", 0.1667, 0.6667, 0.2618], ["H", 0.3333, 0.0, 0.2618], ["H", 0.1667, 0.1667, 0.2618], ["H", 0.3333, 0.5, 0.2618], ["H", 0.5, 0.8333, 0.2618], ["H", 0.5, 0.3333, 0.2618], ["H", 0.6667, 0.6667, 0.2618], ["H", 0.8333, 0.0, 0.2618], ["H", 0.6667, 0.1667, 0.2618], ["H", 0.8333, 0.5, 0.2618], ["H", 0.0, 0.8333, 0.2618], ["H", 0.0, 0.3333, 0.2618], ["O", 0.8304, 0.1619, 0.6457], ["Hf", 0.9377, 0.813, 0.7969], ["O", 0.2499, 0.1638, 0.7482], ["O", 0.8797, 0.8709, 0.7038], ["O", 0.2552, 0.3705, 0.9078], ["O", 0.0749, 0.8849, 0.8945], ["O", 0.8073, 0.6546, 0.7415], ["Hf", 0.8393, 0.4059, 0.9336], ["O", 0.1908, 0.0167, 0.6933], ["Hf", 0.8626, 0.6683, 0.6931], ["O", 0.7815, 0.4512, 0.6951], ["O", 0.8157, 0.6656, 0.9633], ["Hf", 0.2692, 0.5448, 0.9303], ["O", 0.8177, 0.173, 0.7023], ["O", 0.3219, 0.6668, 0.9655], ["O", 0.4397, 0.5135, 0.8485], ["O", 0.8885, 0.6032, 0.7944], ["Hf", 0.4717, 0.1358, 0.9308], ["O", 0.9403, 0.4195, 0.7541], ["Hf", 0.9168, 0.4252, 0.7968], ["O", 0.3286, 0.1572, 0.6454], ["O", 0.9068, 0.9423, 0.7611], ["O", 0.1945, 0.393, 0.7529], ["Hf", 0.9088, 0.9249, 0.8707], ["O", 0.9156, 0.5994, 0.9149], ["Hf", 0.5895, 0.2408, 0.8258], ["O", 0.399, 0.2018, 0.8473], ["O", 0.6732, 0.8283, 0.9632], ["O", 0.6731, 0.841, 0.6465], ["O", 0.2547, 0.8191, 0.8539], ["O", 0.0399, 0.1467, 0.7065], ["Hf", 0.1787, 0.1904, 0.9341], ["O", 0.6565, 0.2556, 0.908], ["O", 0.0068, 0.5007, 0.6458], ["O", 0.3007, 0.7327, 0.7684], ["O", 0.4508, 0.3908, 0.7825], ["O", 0.6405, 0.453, 0.8266], ["O", 0.57, 0.398, 0.7331], ["O", 0.8846, 0.7333, 0.8494], ["O", 0.992, 0.0939, 0.912], ["La", 0.463, 0.8211, 0.8777], ["Hf", 0.8177, 0.004, 0.6795], ["Hf", 0.3777, 0.3895, 0.7395], ["O", 0.6604, 0.329, 0.9627], ["O", 0.9101, 0.2252, 0.7985], ["O", 0.8713, 0.0987, 0.8601], ["La", 0.0328, 0.5901, 0.8677], ["O", 0.2052, 0.2308, 0.8064], ["Hf", 0.5124, 0.6667, 0.6728], ["O", 0.9152, 0.9614, 0.8214], ["O", 0.4973, 0.5013, 0.9637], ["O", 0.0569, 0.7041, 0.7002], ["O", 0.6768, 0.3337, 0.6462], ["O", 0.3437, 0.8456, 0.7017], ["Hf", 0.0772, 0.9861, 0.7312], ["Hf", 0.5644, 0.3749, 0.6857], ["O", 0.8186, 0.3516, 0.8434], ["O", 0.6827, 0.8057, 0.8588], ["Hf", 0.7702, 0.1953, 0.8776], ["Hf", 0.1829, 0.6471, 0.6786], ["O", 0.616, 0.8958, 0.7589], ["Hf", 0.2753, 0.1066, 0.7903], ["O", 0.1281, 0.904, 0.7679], ["O", 0.6878, 0.0129, 0.906], ["O", 0.1973, 0.8218, 0.647], ["O", 0.3425, 0.6136, 0.7006], ["O", 0.9915, 0.023, 0.648], ["O", 0.628, 0.8501, 0.7021], ["Hf", 0.2564, 0.0029, 0.8687], ["O", 0.4951, 0.0171, 0.9625], ["La", 0.6834, 0.9412, 0.8081], ["O", 0.1742, 0.3405, 0.9628], ["La", 0.3262, 0.524, 0.8023], ["O", 0.5037, 0.4992, 0.6462], ["O", 0.119, 0.5877, 0.8146], ["O", 0.9359, 0.3605, 0.9013], ["O", 0.5016, 0.0024, 0.645], ["O", 0.1426, 0.8262, 0.9629], ["O", 0.4318, 0.0576, 0.7992], ["Hf", 0.0082, 0.314, 0.7313], ["O", 0.3945, 0.9865, 0.8994], ["O", 0.6355, 0.606, 0.6949], ["O", 0.474, 0.6639, 0.916], ["O", 0.8335, 0.1682, 0.963], ["O", 0.513, 0.1763, 0.6944], ["Hf", 0.6736, 0.4948, 0.7742], ["O", 0.6034, 0.0787, 0.8479], ["Hf", 0.6291, 0.6353, 0.9324], ["Hf", 0.0261, 0.1875, 0.8273], ["O", 0.3554, 0.3403, 0.6951], ["O", 0.218, 0.636, 0.8998], ["O", 0.1595, 0.9334, 0.8205], ["O", 0.8431, 0.6704, 0.6482], ["O", 0.997, 0.4889, 0.9639], ["Hf", 0.4303, 0.7747, 0.7349], ["O", 0.3191, 0.1746, 0.9051], ["O", 0.3426, 0.6634, 0.6453], ["O", 0.6249, 0.5245, 0.8966], ["O", 0.0483, 0.4361, 0.6959], ["O", 0.6948, 0.3188, 0.7865], ["Hf", 0.363, 0.0033, 0.6752], ["O", 0.3272, 0.1639, 0.9624], ["O", 0.8154, 0.8198, 0.9151], ["O", 0.1245, 0.1052, 0.8613], ["O", 0.1697, 0.3292, 0.6452], ["O", 0.157, 0.3737, 0.8483], ["O", 0.4898, 0.6189, 0.7475], ["Hf", 0.6584, 0.6005, 0.8554], ["Hf", 0.1833, 0.1882, 0.6721], ["Hf", 0.2994, 0.3207, 0.8671], ["O", 0.0047, 0.9991, 0.9625], ["Hf", 0.9888, 0.7922, 0.934], ["O", 0.7083, 0.7105, 0.79], ["Hf", 0.7169, 0.7828, 0.7409], ["Hf", 0.2729, 0.8124, 0.8073], ["O", 0.4358, 0.7794, 0.8211], ["Hf", 0.8474, 0.3333, 0.6728], ["Hf", 0.81, 0.0039, 0.9367]]}, "definitions": "The barrier for holes is the channel's valence edge less the insulator's, and that for electrons is the insulator's conduction edge less the channel's. By our own rule, the glass's valence edge passes over one filled level for every 20 anions, which in oxides usually puts it 0.2 to 0.7 eV under the highest, and with nitrogen can put it further. Its conduction edge passes over up to as many empty levels that are spread over fewer than ten atoms.", "run_times": ["r²SCAN and HSE06 on the channel's crystal (8 atoms): 8 s on 16 vCPUs (Intel Xeon).", "melt, quench and vibrations of the glass with PET-MAD, 6 runs (106 atoms): 1,339 to 1,938 s each on 4 vCPUs (AMD EPYC).", "r²SCAN relaxation of the glass in the DFT code, 6 runs (106 atoms): 173 to 441 s each on 16 vCPUs (AMD EPYC, Intel Xeon).", "levels of the glass in the DFT code, once with HSE06 and twice with dielectric-dependent PBE0, 6 runs (106 atoms): 516 to 2,639 s each on 16 vCPUs (AMD EPYC, Intel Xeon).", "melt and quench of the insulator on the channel with PET-MAD, 10 runs (286 atoms): 1,060 to 1,628 s each on 16 vCPUs (AMD EPYC, Intel Xeon).", "r²SCAN relaxation of the stack in the DFT code, 10 runs (382 atoms): 290 to 804 s each on 16 vCPUs (AMD EPYC, Intel Xeon)."]}